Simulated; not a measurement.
{"formula": "ScZnAl2", "space_group": "Ama2", "property": "orbital make-up of the electronic states", "method": {"name": "r²SCAN, with Löwdin's projections of the states", "program": "our DFT code", "known_error": "In our tests on 61 crystals, our DFT code and VASP agreed within 0.05 eV on a centre and 1 point on a share nine times in ten, but another choice of orbitals often changes a share by 10 to 60% of itself, and typically moves a centre by 0.1 eV, or by 0.3 for an early metal's d and 0.7 for a metal's p."}, "notes": ["Our DFT code projects the states on free atoms' orbitals, made orthogonal by Löwdin's method, and our own script averages over energy, so counts and shares are approximate.", "A shell's centre is the mean energy of the middle 80% of its filled states, over all its element's atoms, and its marks are the means around their 10% and 90% points. Its count includes its share of the bonds, so a formally empty shell has one too.", "In our tests against measurement (in arXiv:1505.05245 and arXiv:2007.11150), r²SCAN put the d states of Zn and Cd 1.6 to 3.2 eV too high.", "Energies are from the Fermi level, and states are counted down to −17 eV. A shell may have gaps between its marks, so its centre is a mean and needn't be a level. Weight in a distant band can pull a mark far out, and the centre too.", "Densities of states are of both spins, and are converged to about 5%, except beside narrow peaks and in dips. Those at the Fermi level are averaged over about 0.1 eV, so beside a steep edge they take in its tail.", "The rest of the states lies in shells that aren't named, such as most elements' outer s, or in no orbital, as between the atoms. Most metals' empty p shells aren't projected on, so their neighbours' counts and shares take in part of that weight.", "The d shell of Sc is wide enough to take in part of the neighbours' states, so its weight in the filled states and at the Fermi level can be too high."], "caution": "The crystal's structure or ground state is in some doubt; see the notes after the results.", "structure": {"cell": {"a": 4.647, "b": 10.04, "c": 5.76}, "sites": [["Sc", "4b", 0.25, 0.166, 0], ["Zn", "4b", 0.25, 0.4192, 0.2404], ["Al", "4b", 0.25, 0.1571, 0.5011], ["Al", "4b", 0.25, 0.4193, 0.759]], "relaxed_in": "r²SCAN", "starting_structure": "a calculated one from the Open Quantum Materials Database"}, "values": {"filled_shells": {"Sc 3d": {"electrons_per_atom": 2.2, "centre_eV": -1.88, "lower_mark_eV": -5.2, "upper_mark_eV": -0.4}, "Zn 3d": {"electrons_per_atom": 9.9, "centre_eV": -7.54, "lower_mark_eV": -7.8, "upper_mark_eV": -7.2}, "Al 3p": {"electrons_per_atom": 2.5, "centre_eV": -3.45, "lower_mark_eV": -7.5, "upper_mark_eV": -0.8}}, "states_at_the_fermi_level_per_eV_per_atom": 0.35, "mean_states_per_eV_per_atom_in_ranges_from_the_fermi_level": {"−1.5 to 0 eV": 0.46, "−0.3 to 0 eV": 0.31, "0 to 0.3 eV": 0.34, "0 to 1.5 eV": 0.41}, "shares_at_the_fermi_level_percent": {"Sc 3d": 47, "Al 3p": 32, "Zn 3d": 1, "the rest": 19}, "states_at_the_fermi_level_per_eV_per_atom_of_its_element": {"Sc 3d": 0.65, "Zn 3d": 0.015, "Al 3p": 0.22}}, "ground_state": {"method": "r²SCAN", "program": "our DFT code", "energy_above_hull_meV_per_atom": 47, "magnetic_order": "none"}, "notes_on_the_results": {"notes": ["Within 1.5 eV of the Fermi level the density of states, per eV and atom and averaged over about 0.1 eV, is highest (0.64) at −1.20 eV. Within 1.5 eV of the Fermi level it is lowest (0.29) at +0.35 eV.", "The remaining notes are on the crystal's structure and ground state.", "Another structure of this formula, one from Alexandria in space group P4/mmm, lies 44 meV per atom below the crystal."]}, "run_times": {"this_property": ["Our DFT code, r²SCAN single point with density of states (8 atoms, 392 k-points, 2,366-point k-mesh for the density of states): 17 s on 16 vCPUs (AMD EPYC)."]}}